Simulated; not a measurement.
{"formula": "RbCaMn2I8", "space_group": "P-3", "property": "magnetic ground state among collinear orders", "method": {"name": "r²SCAN+U+rVV10 (U = 1.7 eV on Mn)", "program": "dft", "known_error": "On oxides and halides with a U in our tests, it told rightly whether a magnet has a net moment or is an antiferromagnet in 158 of 184, missed measured ordered moments by 0.3 μB on average, and gave an order to 10 of 11 that really have none. Its competing phases and elements may have used any of our builds. Put on one zero, their energies agreed within 0.13 meV per atom in nine of ten, but about one magnetic run in fifty ended in another state."}, "notes": ["The moments are spins alone, and a site's is that within a sphere whose radius is about 0.4 of its atom's shortest bond.", "A label such as I1 counts that element's sites, in the structure's order.", "The values with spin–orbit coupling rest on a further run, with no atom moved and the spins started along c. All the others leave it out.", "The polarisation is averaged over about 0.1 eV."], "caution": "Some of these results are doubtful; see the notes after them.", "structure": {"cell": {"a": 7.359, "c": 10.533}, "sites": [["Rb", "1a", 0, 0, 0], ["Ca", "1b", 0, 0, 0.5], ["Mn", "2d", "1/3", "2/3", 0.2498], ["I", "2d", "1/3", "2/3", -0.0032], ["I", "6g", 0.0231, 0.345, 0.678]], "relaxed_in": "r²SCAN+U+rVV10 (U = 1.7 eV on Mn)", "starting_structure": "a calculated one from the Alexandria database"}, "values": {"magnetic_order": "ferromagnetic", "kind_of_order_is_decided_in_this_method": true, "net_moment_μB_per_formula_unit": 9.0, "magnetisation_T": 0.21, "site_moments_μB": {"Mn": 4.43, "I1": -0.09, "I2": -0.03}, "spin_polarisation_at_fermi_level_percent": 100, "whole_band_gap_of_the_insulating_spin_eV": 3.81, "with_spin_orbit": {"sizes_of_spin_moments_μB": {"Mn": 4.43}, "net_spin_moment_μB_per_formula_unit": 9.1}, "without_it_on_the_same_k_points": {"sizes_of_spin_moments_μB": {"Mn": 4.43}, "net_spin_moment_μB_per_formula_unit": 9.0}, "list_of_orders": [{"order": "parallel spins", "energy_meV_per_magnetic_atom": 0}, {"order": "spins opposed in half of the Mn–Mn pairs at 6.77 Å and none at 7.36 Å", "energy_meV_per_magnetic_atom": 8.3}, {"order": "spins opposed in 1/3 of the Mn–Mn pairs at 6.77 Å and 2/3 at 7.36 Å", "energy_meV_per_magnetic_atom": 37}, {"order": "spins opposed in half of the Mn–Mn pairs at 6.77 Å and 2/3 at 7.36 Å", "energy_meV_per_magnetic_atom": 38}, {"order": "spins opposed in all of the Mn–Mn pairs at 6.77 Å and none at 7.36 Å", "energy_meV_per_magnetic_atom": 45}]}, "ground_state": {"method": "r²SCAN+U+rVV10", "program": "dft", "energy_above_hull_meV_per_atom": 112}, "notes_on_the_results": {"notes": ["By their coarse meshes of k-points, the list's energies can be several meV off.", "This is the lowest state found from ten collinear starts. The list's distances and energies, per Mn, are from rougher runs with fewer k-points, on the structure relaxed from parallel spins. With the two compared states relaxed and with the full k-points, the best other state lies 7.5 meV per Mn higher. The list leaves out further states, from +39 up.", "The electrons with a U may settle in several states, and this is the lowest that a search found in this cell.", "The ground state's Fermi level lies about 0.2 eV below a gap of about 3.2 eV, with 1 hole between them for every 12 atoms. It is a half-metal, with its gap in the minority spin.", "The crystal comes out as a metal with its U, which suits insulators: a U favours moments, and an order of charges or orbitals that would open a gap can be missed."]}}